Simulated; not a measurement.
{"formula": "KMnCl3", "space_group": "Pnma", "property": "electric field gradients and quadrupole couplings", "method": {"name": "r²SCAN+U (U = 1.7 eV on Mn)", "program": "dft", "known_error": "In our tests on 74 crystals, none a known magnet or with a U, 83 quadrupole couplings lay typically 10% from the measured ones, but small ones can be far off, and in four salts with nearly degenerate d orbitals Fe's Mössbauer splittings were mostly 1.6 to 3 times too large."}, "notes": ["The gradients are for atoms at rest. Vzz is the tensor's principal value of largest size. A coupling is the size of eQVzz/h, for the isotope's tabulated quadrupole moment Q (Stone, IAEA, INDC(NDS)-0833, 2021). A site's number counts its element's sites in the structure's order.", "The gradients are those of the magnetic state, whose order, uneven filling of the orbitals or slight distortion can give a site a gradient or an asymmetry that the structure's symmetry forbids. Where it makes a site's atoms differ, the largest is given. An NQR line leaves out the hyperfine field of that order, which would split it.", "The remaining notes are on the crystal's structure and ground state.", "In our tests on five chlorides and bromides, the gap in r²SCAN with a U was up to 1.5 eV too narrow.", "r²SCAN+U can choose the wrong magnetic order, or give one to a crystal that really has none."], "caution": "Some of these results are doubtful; see the notes after them.", "values": {"sites": {"K": {"Vzz_1e21_V_per_m2": 0.62, "asymmetry": 0.98, "isotope": "39K", "quadrupole_coupling_size_MHz": 0.901, "highest_NQR_line_MHz": 0.518}, "Mn": {"Vzz_1e21_V_per_m2": 0.24, "asymmetry": 0.56, "isotope": "55Mn", "quadrupole_coupling_size_MHz": 1.93, "highest_NQR_line_MHz": 0.548}, "Cl1": {"Vzz_1e21_V_per_m2": 9.66, "asymmetry": 0.12, "Vzz_axis": "along b (towards a neighbouring Mn)", "isotope": "35Cl", "quadrupole_coupling_size_MHz": 19.1, "highest_NQR_line_MHz": 9.57}, "Cl2": {"Vzz_1e21_V_per_m2": 9.38, "asymmetry": 0.01, "Vzz_axis": "towards a neighbouring Mn", "isotope": "35Cl", "quadrupole_coupling_size_MHz": 18.5, "highest_NQR_line_MHz": 9.26}}}, "structure": {"cell": {"a": 7.136, "b": 9.994, "c": 6.98}, "sites": [["K", "4c", 0.0546, 0.25, 0.4852], ["Mn", "4a", 0, 0, 0], ["Cl", "4c", 0.4917, 0.25, 0.5687], ["Cl", "8d", 0.2068, 0.5349, 0.7055]], "relaxed_in": "r²SCAN+U (U = 1.7 eV on Mn)", "starting_structure": "a calculated one from the Materials Project"}, "ground_state": {"method": "r²SCAN+U", "program": "dft", "energy_above_hull_meV_per_atom": 5, "magnetic_order": "antiferromagnetic"}, "notes_on_the_results": {"notes": ["By Löwdin's projections, Cl1's p orbital along the axis of Vzz holds 1.82 electrons, and the two across it 1.95 each on average; Cl2's p orbital along the axis of Vzz holds 1.82 electrons, and the two across it 1.95 each on average. These counts move charge from anions to cations, so they compare only between sites with like neighbours, and to about 0.03 electron. In our tests an imbalance of under 0.2 electron followed the gradient poorly.", "Where the asymmetry is near 1, Vzz's sign and axis say little.", "The remaining notes are on the crystal's structure and ground state.", "The crystal lies 5 meV per atom above another structure of this formula, one from the Materials Project in space group Pnma too but with its atoms arranged differently."]}, "run_times": {"this_property": ["r²SCAN+U single point with electric field gradients (20 atoms, 72 k-points, spin-polarised): 44 s on 16 vCPUs (AMD EPYC).", "r²SCAN+U single point (20 atoms, 72 k-points, spin-polarised): 44 s on 16 vCPUs (AMD EPYC).", "Together these used 23 vCPU-minutes."]}}